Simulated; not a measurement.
{"formula": "PdPt2B", "space_group": "Imma", "property": "Bader charges", "method": {"name": "r²SCAN, with Bader's analysis of the density", "program": "our DFT code", "known_error": "In our tests on over 100 crystals, our DFT code's and VASP's mean charges of an element differed by 0.01 e in the median, and by about 0.3 e at most, in perchlorates, where our DFT code's match a calculation with all the electrons."}, "notes": ["A Bader charge is not an oxidation state: in a salt it's usually smaller, and in an alloy it also counts how the atoms share the space.", "Our own script averages the atoms' charges, and gives any maximum of the density on a bond between two like atoms of a non-metal or metalloid to those atoms.", "Electrons between the atoms, as in an electride, count as an atom's unless the density has a maximum there.", "The values leave out spin–orbit coupling."], "structure": {"cell": {"a": 5.533, "b": 7.665, "c": 5.104}, "sites": [["Pd", "4e", 0, 0.25, 0.1913], ["Pt", "8g", 0.25, 0.5675, 0.25], ["B", "4e", 0, 0.25, 0.5912]], "relaxed_in": "r²SCAN", "starting_structure": "a calculated one, made by putting other elements into a structure from the Materials Project or the Crystallography Open Database and relaxing it with the learned potential PET-OMat"}, "values": {"mean_charges_e": {"Pd": -0.03, "Pt": -0.29, "B": 0.6}, "mean_basin_volumes_Å3": {"Pd": 15.0, "Pt": 16.7, "B": 5.8}}, "ground_state": {"method": "r²SCAN", "program": "our DFT code", "energy_above_hull_meV_per_atom": 45, "magnetic_order": "none"}, "notes_on_the_results": {"notes": ["The remaining notes are on the crystal's structure and ground state.", "Another structure of this formula, one from OQMD in space group Pnma, lies 40 meV per atom below the crystal."]}, "run_times": {"this_property": ["Our DFT code, r²SCAN single point with Bader charges (8 atoms, 10×10×10 k-mesh): 26 s on 4 vCPUs (AMD EPYC)."]}}